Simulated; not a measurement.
{"formula": "BaZn2Sn2", "space_group": "I4/mmm", "property": "relaxed structure and formation energy", "method": {"name": "r²SCAN", "program": "dft", "known_error": "On alloys and other crystals with few anions or none in our tests, it missed measured formation enthalpies by 0.05 eV per atom and volumes by 1.5% on average. Its competing phases and elements may have used any of our builds. Put on one zero, their energies agreed within 0.13 meV per atom in nine of ten, but about one magnetic run in fifty ended in another state."}, "notes": ["A learned potential took the relaxation's first steps, and DFT finished it. No distortion of lower symmetry was looked for, except any that an order of spins or orbitals brings, so the crystal may be unstable against one.", "The values with spin–orbit coupling rest on a further run, with no atom moved. All the others leave it out.", "The hull is built from a list of measured and predicted phases of these elements, in the same method. Most of those were relaxed by a learned potential and then loosely by DFT, which in a few left the potential's cell as it was.", "The states at the Fermi level are averaged over about 0.1 eV.", "The formation energy is relative to bcc Ba, hcp Zn and grey Sn.", "r²SCAN puts grey tin, the reference for Sn, about 0.1 eV per atom too far below white tin, the metal (against the real difference in Mehl et al., arXiv:2010.07168). So a metal's formation energy can be about 0.1 eV too high for each Sn atom, as our fit to measured intermetallics also finds, with a wide scatter. That changes its energy above the hull only where elemental Sn is a competing phase."], "structure": {"cell": {"a": 4.813, "c": 11.223}, "sites": [["Ba", "2a", 0, 0, 0], ["Zn", "4d", 0, 0.5, 0.25], ["Sn", "4e", 0, 0, 0.371]], "relaxed_in": "r²SCAN", "before_relaxation": {"source": "a calculated one from the Open Quantum Materials Database", "space_group": "I4/mmm", "cell": {"a": 4.856, "c": 11.317}, "sites": [["Ba", "2a", 0, 0, 0], ["Zn", "4d", 0, 0.5, 0.25], ["Sn", "4e", 0, 0, 0.3712]]}}, "values": {"formation_energy_eV_per_atom": -0.449, "energy_above_hull_meV_per_atom": 19, "cohesive_energy_eV_per_atom": 2.75, "band_gap_eV": 0.0, "states_at_fermi_level_per_eV_per_atom": 0.23, "unenhanced_sommerfeld_coefficient_mJ_per_K2_per_mol_of_atoms": 0.54, "density_g_per_cm3": 6.46, "volume_Å3_per_atom": 25.99, "magnetic_order": "none", "formation_energy_with_spin_orbit_eV_per_atom": -0.45, "band_gap_with_spin_orbit_eV": 0.0, "states_at_fermi_level_with_spin_orbit_per_eV_per_atom": 0.23, "dimensions_of_bonding": 3, "is_polar": false, "nearest_neighbours_Å": {"Zn–Sn": 2.76, "Ba–Zn": 3.7}, "neighbours": {"Ba": "8 Zn at 3.70 Å and 8 Sn at 3.70 Å [2 more Sn at 4.16 Å]", "Zn": "4 Sn at 2.76 Å, 4 Zn at 3.40 Å and 4 Ba at 3.70 Å", "Sn": "4 Zn at 2.76 Å, 1 Sn at 2.90 Å and 4 Ba at 3.70 Å [1 more Ba at 4.16 Å]"}, "lowest_mixture_of_other_formulas": [{"formula": "BaSn2", "space_group": "P-3m1", "share_of_atoms": 0.508, "formation_energy_eV_per_atom": -0.696, "structure_is_from": "the Materials Project"}, {"formula": "BaZn13", "space_group": "Fm-3c", "share_of_atoms": 0.431, "formation_energy_eV_per_atom": -0.216, "structure_is_from": "the Materials Project"}, {"formula": "Sn", "share_of_atoms": 0.061}], "energy_above_that_mixture_meV_per_atom": -2}, "measured": ["Measured on BaZn2Sn2 (CaBe2Ge2 type, P4/nmm): density 6.63 g/cm³ (measured density).", "Measured on BaZn2Sn2 (P4/nmm): volume 24.92 Å³/atom (diffraction)."], "notes_on_the_results": {"notes": ["The crystal lies 19 meV per atom above another structure of this formula, a measured one (COD 7222661) in space group P4/nmm. That structure has a formation energy of −0.467 eV per atom and 25.5 Å³ per atom, and is listed with 10 atoms in its primitive cell. On its own mesh of k-points, that structure's gap is zero in r²SCAN.", "The relaxed crystal is itself among the listed phases, one built by analogy with a form of BaZn₂Ge₂.", "No lower state came from starting with parallel spins.", "Its electrons could fill whole bands, but these overlap the next by at least 1.07 eV."]}, "run_times": {"relaxation_and_ground_state": ["The learned potential PET-MAD, first guess at the structure, which DFT may not use (5 atoms): 8 s on 4 vCPUs (AMD EPYC).", "r²SCAN single point, 5 runs (5 atoms): from 7 s to 14 s (both of those: 256 k-points, spin-polarised, light settings) on 4 vCPUs (Intel Xeon), summing to 49 s.", "r²SCAN relaxation (5 atoms, 288 k-points, 5 steps): 16 s on 4 vCPUs (Intel Xeon).", "r²SCAN single point with band energies (5 atoms, 400 k-points, bands at 153 k-points): 24 s on 4 vCPUs (Intel Xeon).", "r²SCAN single point with density of states (5 atoms, 147 k-points, 1,176-point k-mesh for the density of states): 14 s on 4 vCPUs (Intel Xeon).", "r²SCAN+SOC single point with density of states (5 atoms, 147 k-points, 1,176-point k-mesh for the density of states): 12 s on 16 vCPUs (Intel Xeon).", "Together these used 11 vCPU-minutes."]}}